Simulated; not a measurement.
{"formula": "Ta2FeRh", "space_group": "P4/mmm", "property": "plasma frequency and Fermi velocity", "method": {"name": "r²SCAN", "program": "The DFT code and BoltzTraP2 26.3.1", "known_error": "In our tests on 28 metals, its plasma frequencies missed the measured ones by 13% in the median and were mostly too high, most of all in the magnets Fe and FeSn, at 1.7 and 2.6 times the measured."}, "notes": ["BoltzTraP2 interpolated the bands from 1088 irreducible k-points. The sums over the Fermi surface are at 300 K, without spin–orbit coupling. The plasma frequency is Drude's, unscreened. All electrons are taken to have one mean free path λ, which isn't calculated. Correlations that make electrons heavier are left out.", "These are the figures of the magnetic order that is given, and can change much with that order.", "The remaining notes are on the crystal's structure and ground state.", "r²SCAN puts the magnetic metals Cr, Fe and Co too low in energy beside many of their compounds, so one that has been made can seem unstable, most of all where that element is among its competing phases.", "r²SCAN can give a metal moments that are too large, or that the real one lacks, and can choose the wrong order."], "structure": {"cell": {"a": 2.993, "c": 6.747}, "sites": [["Ta", "2g", 0, 0, 0.2339], ["Fe", "1c", 0.5, 0.5, 0], ["Rh", "1d", 0.5, 0.5, 0.5]], "relaxed_in": "r²SCAN", "starting_structure": "a calculated one from the Alexandria database"}, "values": {"plasma_frequency_eV": 4.15, "rms_fermi_velocity_1e5_m_per_s": 3.14, "resistivity_times_mean_free_path_1e-16_ohm_m2": 10.1, "lowest_plasma_frequency_eV": 2.52, "highest_plasma_frequency_eV": 4.76, "resistivity_times_mean_free_path_along_best_axis_1e-16_ohm_m2": 7.72, "resistivity_times_mean_free_path_along_worst_axis_1e-16_ohm_m2": 25.4, "spin_polarisation_of_current_percent": 4}, "ground_state": {"method": "r²SCAN", "program": "dft", "energy_above_hull_meV_per_atom": 105, "magnetic_order": "ferrimagnetic", "kind_of_order_is_decided_in_this_method": false}, "notes_on_the_results": {"notes": ["The plasma frequency is 4.76 eV in the ab plane and 2.52 along c, with a root mean square of 4.15.", "The resistivity times λ is 7.72 × 10⁻¹⁶ Ω m² in the ab plane and 25.4 along c, with a harmonic mean of 10.1.", "The mean plasma frequency is 2.99 eV for the majority spin and 2.88 eV for the minority spin, which add in squares. In these sums the two spins have 0.55 and 0.46 states per eV and atom, with root-mean-square velocities of 3.07 and 3.22 × 10⁵ m/s. With one relaxation time, the current's spin polarisation is 4%, in favour of the majority spin."]}, "run_times": {"this_property": ["r²SCAN single point with band energies, 8 runs (8 atoms, 1,734 k-points, spin-polarised): from 19 s (bands at 432 k-points) to 43 s (bands at 320 k-points) on 16 vCPUs, summing to 3.6 min.", "BoltzTraP2, band interpolation and Boltzmann transport, 4 runs (8 atoms): from 5 s (16 bands, 84 irreducible k-points) to 16 s (17 bands, 1,088 irreducible k-points) on 4 vCPUs (AMD EPYC), summing to 34 s.", "Together these used 60 vCPU-minutes."]}}